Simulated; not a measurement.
{"formula": "Pb2TiO(SeO3)2ClF", "space_group": "P2_1", "property": "piezoelectric response", "method": {"name": "r²SCAN, from the Berry phases and stresses of strained cells, the Born charges and the vibrations at Γ, at 0 K", "program": "dft", "known_error": "In our tests of r²SCAN on three crystals like wurtzite, d₃₃ was 2 to 20% from the measured one, and a soft crystal's coefficients, or those whose electrons' and atoms' parts largely cancel, can be much further off."}, "notes": ["The coefficients are the independent ones of one domain, in Voigt's notation, with x along a and y in the plane of a and b. e is for a held strain, and d for a free crystal. Both change sign in the inverted crystal.", "The values leave out spin–orbit coupling.", "The remaining notes are on the crystal's structure and ground state.", "The gap in r²SCAN is typically 20 to 30% too narrow, by our tests."], "structure": {"cell": {"a": 8.363, "b": 5.38, "c": 10.792, "beta": 111.65}, "sites": [["Pb", "2a", 0.1668, 0, 0.1889], ["Pb", "2a", 0.2944, 0.5405, 0.5033], ["Ti", "2a", 0.3492, 0.5441, 0.9555], ["Se", "2a", 0.125, 0.0386, 0.8073], ["Se", "2a", 0.4902, 0.5451, 0.278], ["Cl", "2a", 0.1238, 0.0624, 0.4465], ["O", "2a", 0.0886, 0.5904, 0.2651], ["O", "2a", 0.1228, 0.7686, 0.892], ["O", "2a", 0.1689, 0.2599, 0.9312], ["O", "2a", 0.3246, 0.6095, 0.1293], ["O", "2a", 0.4169, 0.2965, 0.337], ["O", "2a", 0.4414, 0.7715, 0.3701], ["O", "2a", 0.4714, 0.8382, 0.9637], ["F", "2a", 0.3241, 0.4824, 0.7772]], "relaxed_in": "r²SCAN", "starting_structure": "a measured one from the Crystallography Open Database"}, "values": {"largest_longitudinal_e_C_per_m2": 1.74, "largest_longitudinal_d_pC_per_N": 17.7, "largest_shear_d_pC_per_N": 22.9, "size_of_hydrostatic_d_pC_per_N": 16.0, "largest_longitudinal_g_mV_m_per_N": 40.3, "largest_thickness_coupling_k2_percent": 6.7, "largest_shear_thickness_coupling_k2_percent": 2.1, "largest_clamped_film_e31f_C_per_m2": 0.61, "largest_harvesting_figure_GPa": 1.8, "e_C_per_m2": {"e14": -0.26, "e16": -0.13, "e21": -0.3, "e22": -1.74, "e23": -0.78, "e25": -0.31, "e34": -0.06, "e36": 0.0}, "d_pC_per_N": {"d14": -9.5, "d16": -1.1, "d21": 9.8, "d22": -17.7, "d23": -8.1, "d25": -9.6, "d34": -2.5, "d36": 0.9}, "elastic_constants_GPa": {"C11": 56.1, "C12": 31.4, "C13": 26.8, "C22": 104, "C23": 18.4, "C33": 81.9, "C44": 25.6, "C55": 24.5, "C66": 30.3, "C15": 8.0, "C25": 5.9, "C35": 5.9, "C46": 10.4}}, "ground_state": {"method": "r²SCAN", "program": "dft", "energy_above_hull_meV_per_atom": 0, "magnetic_order": "none"}, "notes_on_the_results": {"notes": ["The longitudinal e is largest in size along b, at −1.74 C/m². Of that, +0.15 comes from the electrons with the atoms held, and −1.89 from the atoms' shifts.", "A plate's most nearly longitudinal thickness vibration has a coupling k² of up to 6.7%, with the plate's normal along b. Along it, the static permittivity with the cell held is 45.5, and the stiffness against stretching is 104 GPa. A shear thickness vibration's k² is up to 2.1%, with the normal along (x, y, z) = (−0.70, −0.70, 0.14). Its motion is along (x, y, z) = (0.80, −0.48, −0.37), with an e of 0.35 C/m² in size and a stiffness at zero field of 21.4 GPa. The static permittivity along that normal is 31.1.", "In a film that its substrate holds in the plane, the transverse coefficient e₃₁,f, which is the charge on its faces for a stretch in the plane, is up to 0.61 C/m² in size, with the film's normal along (x, y, z) = (−0.44, 0.77, 0.45). With that normal, e₃₁,f is −0.61 C/m² for a stretch along (x, y, z) = (0.18, −0.41, 0.89), against +0.04 for one across that. Of the −0.61, +0.02 comes from the electrons with the atoms held, and −0.63 from the atoms' shifts. The harvesting figure e₃₁,f²/ε is up to 1.8 GPa, with the normal along (x, y, z) = (−0.68, 0.39, 0.63), where e₃₁,f is 0.55 C/m² in size and the film's relative permittivity is 19.4.", "In size, the largest longitudinal d is 17.7 pC/N, along b. The largest voltage coefficient g of a plate with electrodes on its faces, which is d over the free crystal's permittivity, both along its normal, is 40.3 mV m/N, along b. The largest shear coefficient of any cut is 22.9 pC/N in size, with the field along (x, y, z) = (0.60, 0.80, 0.00), and the shear in a plane that contains the field. The hydrostatic coefficient, which is the polarisation that an equal pressure on all sides gives, is 16.0 pC/N in size. For a field along the polar axis, in whichever sense gives the larger result, the least of the three principal strain coefficients is −11.0 pC/N."]}, "run_times": {"this_property": ["r²SCAN DFPT Γ-point phonons, permittivity and Born charges with their ground state (28 atoms, 36 k-points, further k-points of its own for the field's response): 1.8 min on 16 vCPUs (AMD EPYC).", "r²SCAN single point with Berry-phase polarisation, 9 runs (28 atoms, 45 k-points): 10 to 18 s each on 16 vCPUs, summing to 2.1 min.", "Together these used 62 vCPU-minutes."]}}